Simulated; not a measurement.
{"formula": "Li4GaRhO6", "space_group": "C2", "property": "orbital make-up of the electronic states", "method": {"name": "r²SCAN, with Löwdin's projections of the states", "program": "our DFT code", "known_error": "In our tests on 61 crystals, our DFT code and VASP agreed within 0.05 eV on a centre and 1 point on a share nine times in ten, but another choice of orbitals often changes a share by 10 to 60% of itself, and typically moves a centre by 0.1 eV, or by 0.3 for an early metal's d and 0.7 for a metal's p."}, "notes": ["Our DFT code projects the states on free atoms' orbitals, made orthogonal by Löwdin's method, and our own script averages over energy, so counts and shares are approximate.", "A shell's centre is the mean energy of the middle 80% of its filled states, over all its element's atoms, and its marks are the means around their 10% and 90% points. Its count includes its share of the bonds, so a formally empty shell has one too.", "What a shell has below the lowest energy that is counted, as in the 2s bands of N, O and F, is left out, so its count can be short.", "Energies are from the Fermi level, and states are counted down to −12 eV, or −17 for Ga 4s. A shell may have gaps between its marks, so its centre is a mean and needn't be a level. Weight in a distant band can pull a mark far out, and the centre too.", "Densities of states are of both spins, and are converged to about 5%, except beside narrow peaks and in dips. Those at the Fermi level are averaged over about 0.1 eV, so beside a steep edge they take in its tail.", "The rest of the states lies in shells that aren't named, such as most elements' outer s, or in no orbital, as between the atoms. Most metals' empty p shells aren't projected on, so their neighbours' counts and shares take in part of that weight.", "The remaining notes are on the crystal's structure and ground state.", "Without a U, r²SCAN can turn an insulating oxide or halide with moments into a metal.", "r²SCAN can give a metal moments that are too large, or that the real one lacks, and can choose the wrong order."], "caution": "The crystal's structure or ground state is in some doubt; see the notes after the results.", "values": {"filled_shells": {"Ga 4s": {"electrons_per_atom": 0.5, "centre_eV": -6.06, "lower_mark_eV": -7.2, "upper_mark_eV": -2.7}, "Ga 4p": {"electrons_per_atom": 0.7, "centre_eV": -4.6, "lower_mark_eV": -6.3, "upper_mark_eV": -2.1}, "Rh 4d": {"electrons_per_atom": 6.7, "centre_eV": -4.26, "lower_mark_eV": -6.5, "upper_mark_eV": -0.6}, "O 2p": {"electrons_per_atom": 5.0, "centre_eV": -3.1, "lower_mark_eV": -5.9, "upper_mark_eV": -1.3}}, "states_at_the_fermi_level_per_eV_per_atom": 0.23, "mean_states_per_eV_per_atom_in_ranges_from_the_fermi_level": {"−1.5 to 0 eV": 0.34, "−0.3 to 0 eV": 0.22, "0 to 0.3 eV": 0.42, "0 to 1.5 eV": 0.11}, "shares_at_the_fermi_level_percent": {"Rh 4d": 50, "O 2p": 45, "Ga 4p": 1, "Ga 4s": 1, "the rest": 3}, "states_at_the_fermi_level_per_eV_per_atom_of_its_element": {"Ga 4s": 0.017, "Ga 4p": 0.018, "Rh 4d": 1.4, "O 2p": 0.21}}, "structure": {"cell": {"a": 5.064, "b": 8.75, "c": 5.052, "beta": 109.75}, "sites": [["Li", "2a", 0, 0, 0], ["Li", "2a", 0, 0.3202, 0], ["Li", "2a", 0, 0.6677, 0], ["Li", "2b", 0, 0.1621, 0.5], ["Ga", "2b", 0, 0.495, 0.5], ["Rh", "2b", 0, 0.8292, 0.5], ["O", "4c", 0.2254, 0.6628, 0.7327], ["O", "4c", 0.245, 0.8367, 0.2702], ["O", "4c", 0.2494, 0.4841, 0.2692]], "relaxed_in": "r²SCAN", "starting_structure": "a calculated one from the Open Quantum Materials Database"}, "ground_state": {"method": "r²SCAN", "program": "our DFT code", "energy_above_hull_meV_per_atom": 23, "magnetic_order": "ferromagnetic", "kind_of_order_is_decided_in_this_method": false}, "notes_on_the_results": {"notes": ["Within 1.5 eV of the Fermi level the density of states, per eV and atom and averaged over about 0.1 eV, is highest (0.65) at −1.25 eV. Within 1.5 eV of the Fermi level it is lowest (0.000) at the upper end of that range.", "The remaining notes are on the crystal's structure and ground state.", "The magnetic order is undecided, since the lowest states are too close to rank with confidence.", "The ground state leaves out spin–orbit coupling, which is strong on Rh, and can change or remove the moments, and with them the order and any gap."]}, "run_times": {"this_property": ["Our DFT code, r²SCAN single point with density of states (12 atoms, 648 k-points, 3,584-point k-mesh for the density of states, spin-polarised): 60 s on 16 vCPUs (AMD EPYC)."]}}